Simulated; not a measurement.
{"property": "adsorption energy", "adsorbate": "TiF4", "adsorbate_name": "titanium tetrafluoride", "adsorbate_formula": "F4Ti", "surface": "bare Ru(0001)", "series": ["Adsorption of compounds of Ti on bare Ru(0001), changing the ligands", "Adsorption of the compounds MF4 on bare Ru(0001), changing the central atom M", "Adsorption of TiF4 on the close-packed faces of bare metals, changing the metal", "Adsorption of TiF4 on the metals, nitrides and oxides that meet in selective deposition, changing the surface", "Adsorption of TiF4 on Ru(0001), changing how the surface is ended"], "definition": "The energy of the slab with one adsorbate, less those of the relaxed clean slab and the free adsorbate, so that a negative one means binding. It has no zero-point, thermal or spin–orbit term.", "method": "Plane-wave PAW DFT, with a dipole correction and Gaussian smearing of 0.2 eV, extrapolated to none. r²SCAN+rVV10 relaxed the slabs at a cutoff of 570 eV with a shifted 2×2 mesh, and their energies are single points with a shifted 3×3 mesh. rev-vdW-DF2 and vdW-DF2 each relaxed the lowest structure and its references again, with no search of its own (so a looser form may be lower in it) and with the slab scaled to its own lattice, at 510 eV (570 for vdW-DF2). The free adsorbate is in a box, at Γ with 0.01 eV of smearing. The DFT code's cutoffs are the middle of a smooth edge, and its single points have its search for lower electronic states. The slab's runs have no spin, and that with the adsorbate was tested for a magnetic state.", "slab": "The slab was cut from the bulk crystal, with 4 atomic layers. The lowest 2 are held at the bulk's places. Its cell has 64 Ru, and one adsorbate on one side, which is 0.99 per nm².", "search": "The learned potential PET-MAD with D3 and another learned potential proposed poses from 208 starts and 48 further moves. DFT took a few steps in 10 trials, and went on to relax 2. The search was for the whole molecule, and didn't look for its reactions, whose products may lie much lower. Starts were put in contact, so a barrier may lie between the gas and a structure here.", "known_errors": "Against 16 measured energies of NH₃ and small organic molecules on Cu, Ag, Au and Pt, r²SCAN+rVV10 failed our check. It missed them by 0.22 eV on average (31% of their mean), always binding too strongly, and changes between like cases by 0.22 eV (42%). The other methods' errors in the energies were 11% in rev-vdW-DF2, 34% in vdW-DF2 and 55% in RPBE (4 cases). None of those adsorbates had F or Ti. Against the RPA on its own structures, on Cu, Ru, Mo and TiN, r²SCAN+rVV10 bound molecules more strongly by 0.42 eV on average (44%, in 38 cases), and atoms and radicals by 0.45 eV (12%, in 17). rev-vdW-DF2 did so by 21% and 13%. In 70 random cases, two searches that were at least as thorough as this one differed by over 0.05 eV in five (by up to 1.2 eV, or about 50%), and in a sixth only one of them found a minimum with the molecule whole. So a lower structure is missed in a few per cent or more. In 25 cases, 1.3 to 2 times the area moved the energy by 0.02 eV on average (1%), and 0.19 at most. On ten metallic faces two more held layers moved CO's and O's energies by 0.06 eV on average (2%), and by 0.13 at most.", "adsorption_energy_eV": {"r²SCAN+rVV10": -1.34, "rev-vdW-DF2": -0.83, "vdW-DF2": -0.59}, "agreement": "The 3 functionals agree on the sign. They span 0.75 eV, or 56% of r²SCAN+rVV10's value.", "log10_of_the_desorption_rate_per_s": {"about": "Only an estimate, which takes the binding energy for the barrier. Its prefactor of 1e16 per second is assumed, and could be off by two or three powers of ten. Each 0.1 eV of error in the energy is about another, and r²SCAN+rVV10 mostly binds too strongly, so the true rate is probably higher, and may lie outside the range. A reaction may come first.", "150 °C": {"r²SCAN+rVV10": 0, "range_over_the_functionals": [0, 9]}, "300 °C": {"r²SCAN+rVV10": 4, "range_over_the_functionals": [4, 11]}}, "in_r²SCAN+rVV10": {"geometry": {"about": "A bond here is a distance within 0.4 Å of the sum of two covalent radii, or 0.3 Å with H.", "binding": "Its Ti is bonded to 1 Ru of the surface; 3 of its F are each bonded to 1 Ru of the surface.", "bonds_to_the_surface": {"adsorbate Ti (which had bonds to 4 F) to surface Ru": {"ang": [2.47], "bond_index_ICOBI": [0.81]}, "adsorbate F (which had bonds to 1 Ti) to surface Ru": {"ang": [2.13, 2.19, 2.19], "bond_index_ICOBI": [0.2, 0.19, 0.19]}}, "height_of_its_lowest_F_over_the_outermost_Ru_ang": 2.13, "its_most_changed_bonds_free_and_adsorbed_ang": {"Ti–F": [[1.748, 1.935], [1.748, 1.934], [1.748, 1.909], [1.748, 1.765]]}, "largest_move_in_the_slab_but_for_H_ang": {"Ru": 0.07}, "shortest_distance_to_its_periodic_images_ang": 7.69}, "parts_of_the_energy_eV": {"straining_the_slab": 0.13, "straining_the_adsorbate": 2.89, "joining_the_two_in_those_shapes": -4.36}, "rVV10's_term_within_the_whole_eV": -0.44, "bader_charges_e": {"net_on_the_adsorbate's_atoms": -0.62, "at_its_closest_bonds_before_and_after": {"adsorbate Ti (which had bonds to 4 F)": [2.42, 2.1], "adsorbate F (which had bonds to 1 Ti)": [-0.61, -0.68], "surface Ru": [-0.06, -0.33]}}, "dipole_of_the_free_adsorbate_debye": 0.0, "work_function_clean_and_covered_eV": [5.15, 5.61], "d_band_centre_of_the_clean_site_from_the_fermi_level_eV": {"Ru": -1.59}, "vibrations": {"about": "Harmonic and unscaled. The slab is fixed but for atoms bonded to the adsorbate (unless 6.5 or more times as heavy as their partner), so some modes are partly the slab's. The zero-point change is with all of it fixed. The adsorbed list has only modes with over 12% of their kinetic energy on the adsorbate. Modes against the surface are rough, and those under 100 cm⁻¹ aren't listed.", "free_per_cm": [801, 798, 798, 707, 214, 213, 213, 188, 188], "adsorbed_per_cm": [734, 510, 479, 418, 350, 304, 298, 262, 244, 217, 187, 185, 180, 174, 172, 169, 161, 158, 150, 138, 102], "change_of_zero_point_energy_on_adsorption_eV": 0.01}, "structure": {"about": "In Å, from the slab's nearest atom, with z along the outward normal.", "cell_ang": [[10.788, 0.0, 0.0], [-5.394, 9.343, 0.0], [0.0, 0.0, 23.0]], "adsorbate": ["Ti 0.93 -1.61 2.26", "F -0.03 0.04 2.13", "F 1.54 -2.65 3.54", "F 2.46 -0.43 2.19", "F -0.85 -2.36 2.20"], "nearest_atoms_of_the_slab": ["Ru 0.00 0.00 0.00", "Ru 2.73 -0.08 0.05", "Ru -1.31 -2.41 0.06", "Ru 1.41 -2.44 -0.02", "Ru -1.34 2.29 -0.01", "Ru 0.03 -4.76 -0.01", "Ru 4.08 -2.42 0.00", "Ru -2.70 -0.05 0.00", "Ru 1.39 2.31 0.00", "Ru 5.43 -0.06 0.00", "Ru -2.67 -4.75 0.01", "Ru 4.08 2.29 0.00", "Ru -4.03 -2.40 0.01"]}}, "as_the_other_functionals_relaxed_it": {"rev-vdW-DF2": {"lattice_longer_by_percent": 0.5, "bond_from_its_Ti_to_Ru_ang": 2.49}, "vdW-DF2": {"lattice_longer_by_percent": 3.6, "bond_from_its_Ti_to_Ru_ang": 2.57}}, "orbital_levels_from_the_vacuum_eV": {"about": "An empty level within 1.2 eV of the vacuum is left out.", "r²SCAN+rVV10": {"free_adsorbate": {"highest_filled": -10.9, "lowest_empty": -3.96}}}, "runs_below": "They are those on the slab with its adsorbate, and any that ran out of memory. The references' had like inputs, and are left out with their warnings. The first steps were stopped after six on purpose, which the DFT code can call a failure.", "run_times": ["relaxations with a learned potential, and not DFT (69 atoms): 13 s on one shared H100.", "search for poses with the learned potential PET-MAD-S 1.6.0 and D3 (69 atoms): 627 s on 16 vCPUs (AMD EPYC).", "r²SCAN+rVV10 first steps from several poses in the DFT code, 3 runs (69 atoms): 170 to 497 s each on 8 vCPUs (AMD EPYC).", "r²SCAN+rVV10 relaxation (69 atoms): 90 s on 8 vCPUs (AMD EPYC).", "r²SCAN+rVV10 forces at displaced structures, for vibrations, in the DFT code (69 atoms): 3,780 s on 8 vCPUs (AMD EPYC).", "r²SCAN+rVV10 single point (69 atoms): 2,036 s on 16 vCPUs (Intel Xeon).", "rev-vdW-DF2 relaxation (69 atoms): 175 s on 8 vCPUs (Intel Xeon).", "rev-vdW-DF2 single point (69 atoms): 86 s on 8 vCPUs (AMD EPYC).", "vdW-DF2 relaxation (69 atoms): 129 s on 8 vCPUs (AMD EPYC).", "vdW-DF2 single point (69 atoms): 88 s on 8 vCPUs (AMD EPYC)."]}